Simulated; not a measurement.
{"formula": "Sc2(SeO3)2(SeO4)", "space_group": "P2_1/c", "property": "elastic stiffness", "method": {"name": "r²SCAN, from the stresses under strains of about 1% with the atoms relaxed, at 0 K", "program": "dft", "known_error": "In our tests of r²SCAN on semiconductors and insulators without moments, the bulk modulus was typically 6% from the measured one (167 crystals), and the shear modulus 4%, mostly too high (57)."}, "notes": ["The constants are the independent ones, in Voigt's notation, with x along a and y in the plane of a and b.", "The first three moduli are a polycrystal's, as Hill's means of Reuss's and Voigt's bounds, and they give the sound speeds and the Debye temperature. The hydrostatic bulk modulus is a single crystal's, in the limit of zero pressure. The minimum conductivity is Cahill's estimate of what vibrations alone would carry in the same solid fully disordered, at high temperature, and isn't the crystal's.", "An elastically stable crystal can still have unstable vibrations.", "The remaining notes are on the crystal's structure and ground state.", "The gap in r²SCAN is typically 20 to 30% too narrow, by our tests."], "values": {"bulk_modulus_GPa": 52.2, "shear_modulus_GPa": 30.7, "young_modulus_GPa": 76.9, "poisson_ratio": 0.25, "elastically_stable": true, "elastic_constants_GPa": {"C11": 135, "C12": 32.5, "C13": 13.9, "C22": 126, "C23": 37.3, "C33": 68.4, "C44": 26.5, "C55": 19.0, "C66": 37.0, "C15": 1.2, "C25": -0.8, "C35": -2.3, "C46": -4.3}, "density_g_per_cm3": 3.66, "hydrostatic_bulk_modulus_GPa": 49.1, "bulk_modulus_bounds_GPa": [49.1, 55.2], "shear_modulus_bounds_GPa": [28.4, 32.9], "universal_anisotropy_index": 0.92, "bulk_over_shear_modulus": 1.7, "young_moduli_along_x_y_z_GPa": [126, 101, 57.0], "linear_compressibilities_along_x_y_z_per_TPa": [5.45, 3.0, 11.9], "longitudinal_sound_speed_km_per_s": 5.04, "transverse_sound_speed_km_per_s": 2.9, "mean_sound_speed_km_per_s": 3.22, "debye_temperature_K": 391, "minimum_lattice_thermal_conductivity_W_per_m_K": 1.0}, "structure": {"cell": {"a": 6.555, "b": 10.881, "c": 12.775, "beta": 104.01}, "sites": [["Sc", "4e", 0.1991, 0.1602, 0.409], ["Sc", "4e", 0.2688, 0.7093, 0.5368], ["Se", "4e", 0.1397, 0.6478, 0.7794], ["Se", "4e", 0.2869, 0.1039, 0.0454], ["Se", "4e", 0.3207, 0.5304, 0.1491], ["O", "4e", 0.0701, 0.1954, 0.0011], ["O", "4e", 0.0808, 0.2208, 0.7714], ["O", "4e", 0.0896, 0.5089, 0.815], ["O", "4e", 0.1236, 0.6305, 0.0864], ["O", "4e", 0.2294, 0.5282, 0.4784], ["O", "4e", 0.2734, 0.725, 0.8833], ["O", "4e", 0.2901, 0.6357, 0.6934], ["O", "4e", 0.3121, 0.0743, 0.5531], ["O", "4e", 0.4124, 0.1808, 0.9611], ["O", "4e", 0.4913, 0.1319, 0.3688]], "relaxed_in": "r²SCAN", "starting_structure": "a measured one from the Crystallography Open Database"}, "ground_state": {"method": "r²SCAN", "program": "dft", "energy_above_hull_meV_per_atom": 0, "magnetic_order": "none"}, "run_times": {"this_property": ["r²SCAN relaxation in a fixed cell for the elastic constants, 5 runs (60 atoms, 24 k-points): from 30 s (4 steps) to 1.8 min (9 steps) on 16 vCPUs (AMD EPYC), summing to 6.2 min.", "r²SCAN relaxation in a fixed cell for the elastic constants, 4 runs (60 atoms, 24 k-points): from 6 s to 6 s (both of those: 7 steps) on one H100 GPU, summing to 24 s.", "Together these used 99 vCPU-minutes and 24 s of an H100."]}}